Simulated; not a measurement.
{"formula": "CuAu2InTe4", "space_group": "I-42m", "property": "band gap", "method": {"name": "HSE06, without phonons or spin–orbit coupling", "program": "dft", "known_error": "In our tests HSE06 closed several narrow gaps, of up to 0.3 eV, and an optical one of 0.75 eV. A zero can also be false where the real crystal has a lower symmetry."}, "notes": ["The calculation keeps the crystal's symmetry, so it could miss a gap that needs orbitals or charges to order, or atoms to pair."], "structure": {"cell": {"a": 6.075, "c": 12.792}, "sites": [["Cu", "2a", 0, 0, 0], ["Au", "4d", 0, 0.5, 0.25], ["In", "2b", 0, 0, 0.5], ["Te", "8i", 0.23, 0.23, 0.1236]], "relaxed_in": "r²SCAN+rVV10", "starting_structure": "a calculated one from the Alexandria database"}, "values": {"band_gap_eV": 0.0, "band_gap_with_spin_orbit_eV": null}, "ground_state": {"method": "r²SCAN+rVV10", "program": "dft", "energy_above_hull_meV_per_atom": 83, "band_gap_eV": 0.0, "band_gap_with_spin_orbit_eV": 0.0, "magnetic_order": "none"}, "notes_on_the_results": {"notes": ["HSE06 with spin–orbit coupling wasn't run, since so plain a metal would have no gap with it either."]}, "run_times": {"this_property": ["HSE06 single point with band energies (8 atoms, 75 k-points, bands at 7 k-points): 35 s on 16 vCPUs (AMD EPYC).", "HSE06 single point (8 atoms, 75 k-points): 23 s on 16 vCPUs (AMD EPYC).", "Together these used 15 vCPU-minutes."]}}